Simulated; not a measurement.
{"formula": "TiPd2", "space_group": "Immm", "property": "optical response and colour of a metal", "method": {"name": "r²SCAN", "program": "dft", "known_error": "In our tests on 21 metals, its reflectance near 633 nm missed the measured one by 4 percentage points in the median, but by 19 to 28 in copper, TiN and AuAl₂, and in an earlier test by 38 in VN."}, "notes": ["The spectrum is that of independent particles, without local fields or spin–orbit coupling. The free electrons' damping isn't calculated, but taken as 0.1 eV. The transitions between bands are smeared by 0.1 eV, and their lifetimes, which would smooth peaks and dips, are left out.", "A reflectance is a flat surface's at normal incidence, and the colour is that of its mirror reflection in daylight. They and ε are means over polarisations. The film is free-standing and has that mean ε, and the sunlight is AM1.5G. The sphere is far smaller than the wavelength, and a value for a range is a mean over photon energy.", "The lowest plasmon is taken as the first energy at which ε₁ rises through zero with an ε₂ under 2, or under 5 if that zero is sharp. The strongest peak of energy loss can lie far higher. Over 8 eV ε₁ often grazes zero, so the plasmon can be many eV wide, and another zero could have counted. Its energy hasn't been tested against measurement."], "values": {"unscreened_plasma_energy_of_free_electrons_eV": 4.38, "least_unscreened_plasma_energy_over_polarisations_eV": 3.73, "polarisation_of_plasmon_and_onset": "along b", "lowest_plasmon_eV": 10.12, "interband_onset_eV": null, "reflectance_percent": {"450 nm": 52, "550 nm": 51, "633 nm": 47, "650 nm": 48}, "permittivity_at_633_nm": {"ε1": 13, "ε2": 19}, "interband_ε2": {"0.5 eV": 28, "0.75 eV": 33, "1 eV": 24, "1.25 eV": 14, "1.5 eV": 12, "2 eV": 18, "3 eV": 29, "5 eV": 8.8}, "colour_CIELAB": {"L*": 76, "a*": -3, "b*": -3, "C*": 4}, "sunlight_absorbed_by_an_opaque_piece_percent": 47, "daylight_through_a_10_nm_film_percent": 19, "width_of_hyperbolic_range_eV": 0.0, "absorption_of_a_small_sphere_in_water_um2_per_um3": {"400 to 700 nm": 7.9, "700 to 1350 nm": 5.4}, "mean_interband_ε2_from_800_to_2500_nm": 22}, "structure": {"cell": {"a": 3.076, "b": 3.424, "c": 8.645}, "sites": [["Ti", "2a", 0, 0, 0], ["Pd", "4i", 0, 0, 0.3422]], "relaxed_in": "r²SCAN", "starting_structure": "a calculated one from the Alexandria database"}, "ground_state": {"method": "r²SCAN", "program": "dft", "energy_above_hull_meV_per_atom": 0, "magnetic_order": "none"}, "notes_on_the_results": {"notes": ["The free electrons' plasma energy is 4.38 eV (4.2 along a, 5.1 along b and 3.7 along c). The plasmon is given for light polarised along b, where the crystal conducts best. That polarisation's ε₁ first rises through zero at 1.32 eV, but with an ε₂ of 14 that is too damped to count as a plasmon. The lowest zero that is sharp, or has little loss, is the plasmon at 10.12 eV.", "Up to 8 eV, the mean ε₂ of the transitions between bands has a local peak of 30 at 3.2 eV. For light polarised along b, the ε₂ of the transitions between bands is already over 1 at 0.3 eV, the lowest energy that is looked at, so no onset is given. A clear window, in which it stays under 1 just above the plasmon, is looked for only where the plasmon lies under 5 eV.", "At 633 nm, depending on the polarisation, it reflects 44% along a, 48% along b and 50% along c, a contrast of 6 points.", "Between 0.5 and 5 eV, a small sphere of it in water absorbs with its most prominent peak at 1.40 eV, where its cross-section for each volume is 6.8 μm² per μm³ and ε is −1.4 + 15i for the polarisation that absorbs most. By 5 eV that cross-section has risen further, to 56. The sphere's plasmon needs ε₁ near −3.5 and a small ε₂.", "From 0.76 eV to 1.43 eV, ε₁ is negative for one polarisation and positive for another, and that is the widest of several such stretches. But to count as hyperbolic it has to be larger in size than ε₂ in both, and no such range is 0.05 eV wide. Within that stretch it comes nearest at 1.05 eV, where ε is −8.7 + 35i along a, −17 + 23i along b and 9.1 + 12i along c."]}, "run_times": {"this_property": ["r²SCAN single point with independent-particle optics (3 atoms, 1,536 k-points, 768-point k-mesh for the optics, 55 bands, k·p interpolation between the k-points): 33 s on 4 vCPUs (AMD EPYC)."]}}